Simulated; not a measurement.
{"formula": "Ca3Ga2Sn2", "space_group": "Immm", "property": "optical response and colour of a metal", "method": {"name": "r²SCAN", "program": "dft", "known_error": "In our tests on 21 metals, its reflectance near 633 nm missed the measured one by 4 percentage points in the median, but by 19 to 28 in copper, TiN and AuAl₂, and in an earlier test by 38 in VN."}, "notes": ["The spectrum is that of independent particles, without local fields or spin–orbit coupling. The free electrons' damping isn't calculated, but taken as 0.1 eV. The transitions between bands are smeared by 0.1 eV, and their lifetimes, which would smooth peaks and dips, are left out.", "A reflectance is a flat surface's at normal incidence, and the colour is that of its mirror reflection in daylight. They and ε are means over polarisations. The film is free-standing and has that mean ε, and the sunlight is AM1.5G. The sphere is far smaller than the wavelength, and a value for a range is a mean over photon energy.", "The lowest plasmon is taken as the first energy at which ε₁ rises through zero with an ε₂ under 2, or under 5 if that zero is sharp. The strongest peak of energy loss can lie far higher."], "structure": {"cell": {"a": 4.338, "b": 4.659, "c": 18.908}, "sites": [["Ca", "2a", 0, 0, 0], ["Ca", "4j", 0.5, 0, 0.181], ["Ga", "4i", 0, 0, 0.4369], ["Sn", "4j", 0.5, 0, 0.355]], "relaxed_in": "r²SCAN", "starting_structure": "a calculated one from the Open Quantum Materials Database"}, "values": {"unscreened_plasma_energy_of_free_electrons_eV": 2.71, "least_unscreened_plasma_energy_over_polarisations_eV": 1.45, "polarisation_of_plasmon_and_onset": "along b", "lowest_plasmon_eV": 1.02, "interband_onset_eV": null, "width_of_clear_window_above_plasmon_eV": 0.0, "reflectance_percent": {"450 nm": 51, "550 nm": 46, "633 nm": 44, "650 nm": 43}, "permittivity_at_633_nm": {"ε1": 14, "ε2": 16}, "interband_ε2": {"0.5 eV": 4.5, "0.75 eV": 4.8, "1 eV": 11, "1.25 eV": 13, "1.5 eV": 11, "2 eV": 17, "3 eV": 14, "5 eV": 6.3}, "colour_CIELAB": {"L*": 74, "a*": 0, "b*": -4, "C*": 4}, "sunlight_absorbed_by_an_opaque_piece_percent": 55, "daylight_through_a_10_nm_film_percent": 23, "width_of_hyperbolic_range_eV": 0.58, "absorption_of_a_small_sphere_in_water_um2_per_um3": {"400 to 700 nm": 11, "700 to 1350 nm": 4.9}, "mean_interband_ε2_from_800_to_2500_nm": 9.1}, "ground_state": {"method": "r²SCAN", "program": "dft", "energy_above_hull_meV_per_atom": 10, "magnetic_order": "none"}, "notes_on_the_results": {"notes": ["The free electrons' plasma energy is 2.71 eV (3.2 along a, 3.2 along b and 1.4 along c). The plasmon is given for light polarised along b, where the crystal conducts best. With the transitions between bands, the lowest plasmon lies at 1.02 eV, where that polarisation's ε₁ rises through zero and ε₂, with the free electrons' part, is 2.7. With such a loss a zero counts only if its width is under a fifth of its energy, and this one's width is 0.20 eV, which depends on the assumed damping. By axis, the lowest plasmons are: none under 8 eV (a zero at 0.68 eV is too damped) along a, 1.02 eV along b and none under 8 eV (a zero at 0.27 eV is too damped) along c.", "Up to 8 eV, the mean ε₂ of the transitions between bands has a local peak of 21 at 2.4 eV. For light polarised along b, the ε₂ of the transitions between bands is already over 1 at 0.3 eV, the lowest energy that is looked at, so no onset is given. It is over 1 at the plasmon, so no clear window, in which it would stay under 1, opens there.", "At 633 nm, by axis, ε is 14 + 24i along a, 11 + 8.7i along b and 16 + 15i along c. Depending on the polarisation, it reflects 52% along a, 36% along b and 45% along c, a contrast of 16 points.", "Between 0.5 and 5 eV, a small sphere of it in water absorbs with its most prominent peak at 0.92 eV, where its cross-section for each volume is 11 μm² per μm³ and ε is −2.9 + 3.2i for the polarisation that absorbs most. By 5 eV that cross-section has risen further, to 83. The sphere's plasmon needs ε₁ near −3.5 and a small ε₂.", "From 0.32 eV to 0.90 eV the crystal is hyperbolic: ε₁ is negative for one polarisation and positive for another, and in both larger in size than ε₂. The loss matters least at 0.38 eV, where ε is −44 + 18i along a, −55 + 34i along b and 14 + 5.3i along c. Its lower end is set by the positive ε₁, and just beyond it ε is 6.5 + 8.0i along c. Its upper end is set by the negative ε₁, and just beyond it ε is −3.2 + 3.3i along b."]}, "run_times": {"this_property": ["r²SCAN single point with independent-particle optics (7 atoms, 320 k-points, 160-point k-mesh for the optics, 111 bands, k·p interpolation between the k-points): 80 s on 4 vCPUs (AMD EPYC)."]}}